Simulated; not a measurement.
{"formula": "Ba2BeSb2", "space_group": "Ibam", "property": "relaxed structure and formation energy", "method": {"name": "r²SCAN+rVV10", "program": "dft"}, "notes": ["A learned potential took the relaxation's first steps, and DFT finished it. No distortion of lower symmetry was looked for, except any that an order of spins or orbitals brings, so the crystal may be unstable against one.", "The values with spin–orbit coupling rest on a further run, with no atom moved. All the others leave it out.", "The hull is built from a list of measured and predicted phases of these elements, in the same method. Most of those were relaxed by a learned potential and then loosely by DFT, which in a few left the potential's cell as it was.", "The formation energy is relative to bcc Ba, hcp Be and rhombohedral Sb.", "Our list of phases has no other structure of this formula, so none was compared.", "Without spin–orbit coupling, a narrow gap in r²SCAN+rVV10 of a compound of Sb, Te, Hg or Tl can be too wide as well as too narrow.", "With spin–orbit coupling a gap in r²SCAN+rVV10 is usually too narrow, so it needn't be nearer the real one than the gap without."], "caution": "Some of these results are doubtful; see the notes after them.", "structure": {"cell": {"a": 7.118, "b": 13.997, "c": 6.774}, "sites": [["Ba", "8j", 0.2008, 0.3628, 0], ["Be", "4a", 0, 0, 0.25], ["Sb", "8j", 0.1916, 0.1042, 0]], "relaxed_in": "r²SCAN+rVV10", "before_relaxation": {"source": "a calculated one, made by putting other elements into a structure from the Materials Project or the Crystallography Open Database and relaxing it with the learned potential PET-OMat", "space_group": "Ibam", "cell": {"a": 7.154, "b": 14.129, "c": 6.814}, "sites": [["Ba", "8j", 0.2029, 0.3628, 0], ["Be", "4a", 0, 0, 0.25], ["Sb", "8j", 0.1915, 0.1034, 0]]}}, "values": {"formation_energy_eV_per_atom": -0.959, "energy_above_hull_meV_per_atom": 20, "cohesive_energy_eV_per_atom": 3.74, "band_gap_eV": 0.65, "gap_is_direct": false, "least_direct_gap_eV": 0.74, "density_g_per_cm3": 5.19, "volume_Å3_per_atom": 33.74, "magnetic_order": "none", "formation_energy_with_spin_orbit_eV_per_atom": -0.96, "band_gap_with_spin_orbit_eV": 0.49, "least_direct_gap_with_spin_orbit_eV": 0.63, "dimensions_of_bonding": 3, "is_polar": false, "nearest_neighbours_Å": {"Be–Sb": 2.62, "Ba–Be": 3.33}, "neighbours": {"Ba": "2 Be at 3.33 Å and 6 Sb at 3.47 to 3.65 Å", "Be": "4 Sb at 2.62 Å and 4 Ba at 3.33 Å", "Sb": "2 Be at 2.62 Å (81° apart) and 6 Ba at 3.47 to 3.65 Å"}, "shortest_distances_of_other_pairs_Å": {"Be–Be": 3.39, "Sb–Sb": 3.99}, "lowest_mixture_of_other_formulas": [{"formula": "Ba5Sb4", "space_group": "Cmce", "share_of_atoms": 0.45, "formation_energy_eV_per_atom": -1.316, "structure_is_from": "the Materials Project"}, {"formula": "Ba3Sb4", "space_group": "Fdd2", "share_of_atoms": 0.35, "formation_energy_eV_per_atom": -1.104, "structure_is_by_analogy": true}, {"formula": "Be", "share_of_atoms": 0.2}], "energy_above_that_mixture_meV_per_atom": 20}, "notes_on_the_results": {"notes": ["With a gap as narrow as this crystal's, r²SCAN+rVV10 can put the wrong valley lowest, as it does in Ge.", "The relaxed crystal is itself among the listed phases, one built by analogy with a form of Ba₂ZnSb₂.", "No moments survive from a start with parallel spins.", "The band gap is indirect, from a point near k = (0, 0.08, 0.17) to the zone-boundary point k = (0, 1, 0). The least direct gap lies at the zone-boundary point k = (0, 1, 0). Here k is in the reciprocal axes of the conventional cell."], "on_the_method": {"known_error": "On compounds with a large volume per atom in our tests, it missed measured formation enthalpies by 0.06 eV per atom and volumes by 1.7% on average. Its competing phases and elements may have used any of our builds. Put on one zero, their energies agreed within 0.13 meV per atom in nine of ten, but about one magnetic run in fifty ended in another state."}}, "run_times": {"relaxation_and_ground_state": ["The learned potential PET-MAD, first guess at the structure, which DFT may not use (10 atoms): 9 s on 4 vCPUs (AMD EPYC).", "r²SCAN+rVV10 single point, 3 runs (10 atoms): from 10 s (32 k-points) to 22 s (128 k-points) on 4 vCPUs (Intel Xeon), summing to 54 s.", "r²SCAN+rVV10 relaxation (10 atoms, 48 k-points, 4 steps): 10 s on 16 vCPUs (Intel Xeon).", "r²SCAN+rVV10 single point with band energies (10 atoms, 75 k-points, bands at 80 k-points): 13 s on 16 vCPUs (Intel Xeon).", "r²SCAN+rVV10 single point with band energies (10 atoms, 75 k-points, bands at 20 k-points): 22 s on 4 vCPUs (Intel Xeon).", "r²SCAN+rVV10+SOC single point with band energies, 2 runs (10 atoms, 32 k-points): 10 s (with a search for the band edges over many further k-points) and 11 s (bands at 12 k-points) on 16 vCPUs.", "Together these used 17 vCPU-minutes."]}}